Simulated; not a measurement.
{"formula": "NiPtBi", "space_group": "P-3m1", "property": "magnetocrystalline anisotropy and orbital moments", "method": {"name": "r²SCAN with spin–orbit coupling, in the projected form, by second variation, summed by tetrahedra", "program": "dft", "known_error": "On 20 ferromagnetic metals in our tests, given their measured structures and orders, it had the measured easy direction for 16 and the anisotropy constant within a factor of two for 10, but another order can reverse its sign. r²SCAN has no unique form for spins that can tilt. On 60 random magnets with small cells, in the DFT code but with smearing, older PAW data and coarser k-meshes, the spin–orbit part in its multicollinear form, which we trust less, differed from the projected form's by a median of 21%, and had the other sign for 6. In the projected form, second variation came within 10% of self-consistent runs for 56 of the 58 of those that had both."}, "notes": ["With so heavy an element, second variation can be a third off a self-consistent result.", "The anisotropy is for 0 K, and includes the dipolar energy. We haven't tested the orbital moments against measurements."], "caution": "The crystal's structure or ground state is in some doubt; see the notes after the results.", "values": {"anisotropy_constant_MJ_per_m3": 1.93, "anisotropy_energy_meV_per_magnetic_atom": 0.71, "easy_axis": "c", "direction_is_clear_of_the_k_point_error": true, "spin_magnetisation_T": 0.07, "orbital_moments_μB": {"spins along c": {"Ni": 0.029, "Bi": 0.0}, "spins along a": {"Ni": 0.022, "Bi": 0.002}}}, "structure": {"cell": {"a": 4.04, "c": 8.304}, "sites": [["Ni", "2d", "1/3", "2/3", 0.0158], ["Pt", "2c", 0, 0, 0.1591], ["Bi", "2d", "1/3", "2/3", 0.6715]], "relaxed_in": "r²SCAN+rVV10", "starting_structure": "a calculated one from the Alexandria database"}, "ground_state": {"method": "r²SCAN+rVV10", "program": "dft", "energy_above_hull_meV_per_atom": 109, "magnetic_order": "ferromagnetic", "kind_of_order_is_decided_in_this_method": false}, "notes_on_the_results": {"notes": ["Spin–orbit coupling is added to the collinear state by second variation. In r²SCAN the spin moments within atomic spheres are Ni 0.43 μB.", "The easy axis is c. Spins at right angles to it, along a, cost 0.71 meV per magnetic atom more, so K = 1.93 MJ/m³, to within about 0.25 from the k-points and how they are summed.", "In meV per magnetic atom, the energy along a less that along c is made of +0.53 from spin–orbit coupling in second variation with smearing, +0.18 from removing the smearing and +0.00 from the dipolar fields between the atoms (without a sample's shape). Half the change in each element's spin–orbit energy is Ni −0.18, Pt +0.56, Bi +0.16. That splits what two elements cause together equally between them, and would add up to the first part if second order were exact.", "Orbital moments are means over a site's atoms, projected on orthogonalised (Löwdin) atomic orbitals, in second variation, and positive where parallel to the atom's spin.", "The anisotropy field 2|K|/M would be 66.6 T and the hardness 21.42, but no field, magnetic hardness or energy product is given as a value where μ₀M is under 0.2 T.", "The dipolar part is summed over the spin density of the run without spin–orbit coupling. It leaves out each atom's field on itself, taking an atom to be all the points that lie nearest to it.", "In its projected form, r²SCAN sees the spin density only along the direction that is being tested, so a tilt of the spins away from that direction has no exchange field.", "The finest k-mesh has 10,935 points. The directions' energies are summed on it by tetrahedra, which have no smearing but converge more slowly with the k-mesh. The density, the spin and orbital moments and the elements' shares have a Gaussian smearing of 0.1 eV. The PAW data and the cutoff, of 627 eV, are the defaults of the DFT code.", "The remaining notes are on the crystal's structure and ground state.", "The magnetic order is undecided, since the lowest states are too close to rank with confidence. DFT often gives a metal weak moments that the real one lacks, so this one's may not be real."]}, "run_times": {"this_property": ["r²SCAN single point (6 atoms, 405 k-points, spin-polarised): 23 s on 4 vCPUs (Intel Xeon).", "NumPy and SciPy, dipolar sum over the spin density: 4 s on 4 vCPUs (Intel Xeon).", "r²SCAN single point with force-theorem magnetic anisotropy, continued from the converged state, 2 runs (6 atoms, 405 k-points, spin-polarised): 2.2 min (3,240-point k-mesh for the non-self-consistent bands) and 5.2 min (10,935-point k-mesh for the non-self-consistent bands) on 4 vCPUs (Intel Xeon).", "Together these used 32 vCPU-minutes."]}}